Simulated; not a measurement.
{"formula": "Ni6IrZn", "space_group": "P4/mmm", "property": "Bader charges", "method": {"name": "r²SCAN, with Bader's analysis of the density", "program": "our DFT code", "known_error": "In our tests on over 100 crystals, our DFT code's and VASP's mean charges of an element differed by 0.01 e in the median, and by about 0.3 e at most, in perchlorates, where our DFT code's match a calculation with all the electrons."}, "notes": ["Sites are numbered by element in the order of the structure's list, and are given only where an element's atoms differ by 0.05 e or more.", "A Bader charge is not an oxidation state: in a salt it's usually smaller, and in an alloy it also counts how the atoms share the space.", "Our own script averages the atoms' charges, and gives any maximum of the density on a bond between two like atoms of a non-metal or metalloid to those atoms.", "Electrons between the atoms, as in an electride, count as an atom's unless the density has a maximum there.", "The values leave out spin–orbit coupling.", "The remaining notes are on the crystal's structure and ground state.", "The magnetic orders were compared without spin–orbit coupling, which is strong on Ir, and can change which is lowest.", "r²SCAN can give a metal moments that are too large, or that the real one lacks, and can choose the wrong order."], "structure": {"cell": {"a": 3.578, "c": 7.076}, "sites": [["Ni", "1a", 0, 0, 0], ["Ni", "1b", 0, 0, 0.5], ["Ni", "4i", 0, 0.5, 0.2521], ["Ir", "1c", 0.5, 0.5, 0], ["Zn", "1d", 0.5, 0.5, 0.5]], "relaxed_in": "r²SCAN", "starting_structure": "a calculated one from the Alexandria database"}, "values": {"mean_charges_e": {"Ni": 0.04, "Ir": -0.51, "Zn": 0.29}, "charges_of_unlike_sites_e": {"Ni1": 0.16, "Ni2": -0.07, "Ni3": 0.03}, "mean_basin_volumes_Å3": {"Ni": 10.7, "Ir": 15.9, "Zn": 10.7}}, "ground_state": {"method": "r²SCAN", "program": "our DFT code", "energy_above_hull_meV_per_atom": 9, "magnetic_order": "ferromagnetic"}, "run_times": {"this_property": ["Our DFT code, r²SCAN single point with Bader charges (8 atoms, 968 k-points, spin-polarised): 93 s on 4 vCPUs (AMD EPYC)."]}}